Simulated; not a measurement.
{"formula": "BaAl4Te7", "space_group": "Pmn2_1", "property": "spin–orbit splittings at the band edges", "method": {"name": "r²SCAN with spin–orbit coupling", "program": "dft", "known_error": "In our tests on 11 semiconductors with no atom heavier than tellurium, r²SCAN's split-off energies were typically 5% under the measured ones (in Carrier and Wei, arXiv:cond-mat/0403409), while its gaps are usually too narrow, and its spin splittings have had only one test against measurement (Sakano et al., arXiv:1205.3005)."}, "notes": ["The bands, and so the gap, were made self-consistent with spin–orbit coupling, with no atom moved.", "The remaining notes are on the crystal's structure and ground state.", "The gap in r²SCAN+rVV10 is typically 20 to 30% too narrow, by our tests.", "With spin–orbit coupling a gap in r²SCAN+rVV10 is usually too narrow, so it needn't be nearer the real one than the gap without."], "caution": "The crystal's structure or ground state is in some doubt; see the notes after the results.", "values": {"r²SCAN_gap_without_the_coupling_eV": 1.88, "r²SCAN_gap_with_the_coupling_eV": 1.71, "valence_top_at": "Γ", "conduction_bottom_at": "Γ", "valence_spin_splitting_meV": 0, "valence_spin_splitting_coefficient_α_eV_Å": 0.12, "conduction_spin_splitting_meV": 0, "conduction_spin_splitting_coefficient_α_eV_Å": 0.18}, "structure": {"cell": {"a": 16.753, "b": 7.065, "c": 6.76}, "sites": [["Ba", "2a", 0, 0.1359, 0], ["Al", "4b", 0.121, 0.6649, 0.329], ["Al", "4b", 0.2488, 0.1792, 0.3446], ["Te", "2a", 0, 0.8594, 0.4619], ["Te", "4b", 0.1124, 0.3164, 0.4495], ["Te", "4b", 0.1131, 0.6888, 0.9452], ["Te", "4b", 0.2417, 0.1822, 0.9497]], "relaxed_in": "r²SCAN+rVV10", "starting_structure": "a calculated one from the Alexandria database"}, "ground_state": {"method": "r²SCAN+rVV10", "program": "dft", "energy_above_hull_meV_per_atom": 33, "magnetic_order": "none"}, "notes_on_the_results": {"notes": ["Without the coupling, neither edge is a threefold level that lies clear of the other bands, so no split-off energy is given.", "Spins at the valence edge: the band's two branches lie within 1 meV of each other. Near Γ they part by 2αk, with a linear coefficient α of 0.12 eV Å along [0 1 0], under 0.05 along [1 0 0], and next to nothing at right angles to both. The spins keep mostly to one axis, along [1 0 0]. Their component along it makes up 93% of their squared length, with each direction of k weighted by its splitting squared. But the spin–orbit field that splits the branches keeps less to one axis than the spins do, since they follow it more fully along some axes than along others. The field's share, which is the largest α² over the sum of α² along α's three principal axes, is 90%, and counts as the overall share. Rashba's pattern makes up 75% of the spins' squared length, with the same weights.", "Spins at the conduction edge: the band's two branches lie within 1 meV of each other. Near Γ they part by 2αk, with a linear coefficient α of 0.18 eV Å along [1 0 0], 0.06 along [0 1 0], and next to nothing at right angles to both. The spins mix Rashba's pattern with Dresselhaus's. Their component along any one axis makes up at most 89% of their squared length, with each direction of k weighted by its splitting squared. Rashba's pattern makes up 19% of the spins' squared length, with the same weights.", "The remaining notes are on the crystal's structure and ground state.", "The ground state's band edges weren't searched for again with spin–orbit coupling, so its gap with that may be too wide."]}, "run_times": {"this_property": ["r²SCAN single point (24 atoms, 18 k-points): 39 s on 4 vCPUs (Intel Xeon).", "r²SCAN single point (24 atoms, 60 k-points): 11 s on 16 vCPUs (AMD EPYC).", "r²SCAN single point with band energies, 3 runs (24 atoms, 18 k-points): from 16 s (bands at 22 k-points) to 39 s (bands at 36 k-points) on 16 vCPUs, summing to 86 s.", "r²SCAN+SOC single point with band energies (24 atoms, 18 k-points, with a search for the band edges over many further k-points): 11 min on 16 vCPUs (Intel Xeon).", "Together these used 3.3 vCPU-hours."]}}